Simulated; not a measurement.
{"formula": "C16H10N4O4", "space_group": "P-1", "property": "point defect", "of": {"defect": "C vacancy", "site": ["C", "2i", 0.2938, 0.0479, 0.5726]}, "method": {"name": "r²SCAN+rVV10 supercell at one k-point, searched from several starting structures in PBEsol, corrected for its size, and set against HSE06's band edges", "program": "VASP 6.6.1, with our DFT code for the band edges and the permittivity, and pydefect 0.10.1 for the correction"}, "notes": ["Only the nearest neighbours are listed, so longer bonds may be left out.", "The remaining notes are on the crystal's structure and ground state.", "In a crystal of molecules, the gap in r²SCAN+rVV10 was typically 35 to 45% narrower than by G₀W₀ in our tests."], "caution": "Some of these results are doubtful; see the notes after them.", "values": {"stable_charges": null, "transition_levels": null, "formation_energy_with_fermi_level_at_valence_band_top_eV": null, "formation_energy_with_fermi_level_in_mid_gap_eV": null}, "structure": {"cell": {"a": 7.864, "b": 9.942, "c": 10.54, "alpha": 108.08, "beta": 106.39, "gamma": 100.33}, "sites": [["C", "2i", 0.0148, 0.2859, 0.4235], ["C", "2i", 0.0796, 0.834, 0.824], ["C", "2i", 0.1882, 0.8973, 0.3293], ["C", "2i", 0.2078, 0.6386, 0.2336], ["C", "2i", 0.2138, 0.7736, 0.2197], ["C", "2i", 0.2214, 0.9543, 0.9554], ["C", "2i", 0.2203, 0.5229, 0.1254], ["C", "2i", 0.24, 0.5497, 0.0075], ["C", "2i", 0.2379, 0.7899, 0.0975], ["C", "2i", 0.2599, 0.4366, 0.8937], ["C", "2i", 0.29, 0.0921, 0.9531], ["C", "2i", 0.2938, 0.0479, 0.5726], ["C", "2i", 0.277, 0.9367, 0.0866], ["C", "2i", 0.4037, 0.208, 0.0801], ["C", "2i", 0.4457, 0.7015, 0.6596], ["C", "2i", 0.4434, 0.1808, 0.2055], ["H", "2i", 0.0371, 0.7242, 0.4937], ["H", "2i", 0.034, 0.397, 0.4235], ["H", "2i", 0.145, 0.2588, 0.4368], ["H", "2i", 0.1548, 0.0355, 0.5754], ["H", "2i", 0.1949, 0.6232, 0.3283], ["H", "2i", 0.2121, 0.4156, 0.1322], ["H", "2i", 0.2491, 0.109, 0.8536], ["H", "2i", 0.3413, 0.1475, 0.5541], ["H", "2i", 0.3893, 0.0495, 0.6704], ["H", "2i", 0.4603, 0.3169, 0.0834], ["O", "2i", 0.0634, 0.2373, 0.177], ["O", "2i", 0.0776, 0.9637, 0.3004], ["O", "2i", 0.1254, 0.8195, 0.7096], ["O", "2i", 0.2973, 0.921, 0.4606], ["N", "2i", 0.2495, 0.6795, 0.993], ["N", "2i", 0.2816, 0.3467, 0.8043], ["N", "2i", 0.3557, 0.6054, 0.5519], ["N", "2i", 0.3848, 0.0479, 0.209]], "relaxed_in": "r²SCAN+rVV10", "starting_structure": "a measured one from the Crystallography Open Database"}, "ground_state": {"method": "r²SCAN+rVV10", "program": "our DFT code", "energy_above_hull_meV_per_atom": 319, "magnetic_order": "none"}, "notes_on_the_results": {"notes": ["Charges from +2 to −2 were calculated, in a supercell of 136 atoms whose images lie 11.2 Å apart. There, at one mean-value k-point, away from Γ, VASP relaxed 17 defect structures with PBEsol, and then, with r²SCAN+rVV10, the best at each charge that the defect held. A relaxation stops, often at its first step in the second functional, once it is predicted to gain under 4 meV more in the first or 8 meV in the second, and that gain is counted. One that runs out of steps may have up to 50 meV left. The size correction (after Kumagai and Oba) uses a static permittivity of 2.9 to 3.8 by axis. Of three sites it is on the one that is lowest at a charge of 0, by 2.46 and 2.58 eV in PBEsol. Its other charges were started only there, and on another site its levels may differ. Of the 16 sites that C has, only three were calculated.", "The band edges are HSE06's, by our DFT code, 4.1 eV apart. Aligned by the mean electrostatic potential, HSE06's valence-band top lies 0.40 eV below r²SCAN+rVV10's, and its conduction-band bottom 0.39 eV above r²SCAN+rVV10's, whose gap is 3.30 eV with the supercell's settings. Unless it is said below, a deep level stays put while those edges move, so its depth changes by that edge's shift.", "The defect's levels aren't settled, since at a charge of 0 a run didn't finish or didn't settle.", "The study goes on without counting those runs of the defect, so none of the numbers below is settled. The states that are counted give no level in the gap.", "At a charge of 0, one H atom nearby moves 1.4 Å, and then has 1 H at 0.73 Å, while one other H atom moves 1.2 Å, and 4 atoms have between them formed 1 H–H bond of 0.73 Å and 1 H–O bond of 0.98 Å.", "Formation energy, not settled: 0.27 eV with the Fermi level in mid-gap (0.27 eV at the valence-band top and 0.27 eV at the conduction-band bottom), with a chemical potential, counted from the element at 0 K, of 0.00 eV for C, in equilibrium with elemental C, solid C₃H₃O₃N₃ from the Materials Project, solid NH₄CH₂O₂N from the Materials Project and solid NH₄HCO₃ from the Materials Project. By these energies the crystal can't form from H₂, N₂ and O₂ at 1000 K and 1 bar (−0.71 eV for H, −1.03 eV for N and −1.10 eV for O), so, of the growths that its competing phases allow, the one that needs the least of those gases is taken, whether or not it is the best. These energies put the crystal 318 meV per atom above its competing phases of other formulas, so it is taken as level with them, which narrows the chemical potentials' range or fixes them.", "At a charge of 0 at least one starting structure didn't settle, or rearranged the whole cell, and is left out.", "The remaining notes are on the crystal's structure and ground state.", "Its volume ends 9% smaller than in the measured structure from which it began. The calculation leaves out thermal and zero-point expansion."], "on_the_method": {"known_error": "This sort of defect wasn't checked systematically, but donors' levels deeper than 0.1 eV were 0.4 eV from measured ones on average, and anion vacancies' 0.6 eV; formation energies were 0.5 eV off for Schottky and Frenkel pairs, nearly all in halides, and a like calculation of neutral oxygen vacancies was 0.8 eV off."}}, "run_times": {"this_property": ["Our DFT code, r²SCAN single point, 2 runs (68 atoms): 18 s (18 k-points) and 39 s (72 k-points) on 16 vCPUs (Intel Xeon).", "Our DFT code, r²SCAN single point with band energies, 4 runs (68 atoms): from 28 s (36 k-points, bands at 4 k-points) to 73 s (18 k-points, bands at 77 k-points) on 16 vCPUs (Intel Xeon), summing to 2.9 min.", "Our DFT code, HSE06 single point with band energies (68 atoms, 12 k-points, bands at 2 k-points): 3.5 min on 32 vCPUs (AMD EPYC).", "Our DFT code, r²SCAN DFPT Γ-point phonons, permittivity and Born charges with their ground state (68 atoms, 18 k-points, further k-points of its own for the field's response): 6.2 min on 16 vCPUs (Intel Xeon).", "pydefect, finite-size charge corrections, 16 runs: 2 to 3 s each on 4 vCPUs, summing to 33 s.", "Its runs, timed or not, include those on the perfect crystal, and any on an element, but not those behind its hull of competing phases."]}}